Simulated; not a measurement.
{"formula": "La2Pd5P2", "space_group": "P4/mmm", "property": "optical response and colour of a metal", "method": {"name": "r²SCAN", "program": "dft", "known_error": "In our tests on 21 metals, its reflectance near 633 nm missed the measured one by 4 percentage points in the median, but by 19 to 28 in copper, TiN and AuAl₂, and in an earlier test by 38 in VN."}, "notes": ["The spectrum is that of independent particles, without local fields or spin–orbit coupling. The free electrons' damping isn't calculated, but taken as 0.1 eV. The transitions between bands are smeared by 0.1 eV, and their lifetimes, which would smooth peaks and dips, are left out.", "A reflectance is a flat surface's at normal incidence, and the colour is that of its mirror reflection in daylight. They and ε are means over polarisations. The film is free-standing and has that mean ε, and the sunlight is AM1.5G. The sphere is far smaller than the wavelength, and a value for a range is a mean over photon energy.", "r²SCAN misplaces the f levels of La, so the transitions from or to them are unreliable.", "The lowest plasmon is taken as the first energy at which ε₁ rises through zero with an ε₂ under 2, or under 5 if that zero is sharp. The strongest peak of energy loss can lie far higher. Over 8 eV ε₁ often grazes zero, so the plasmon can be many eV wide, and another zero could have counted. Its energy hasn't been tested against measurement."], "values": {"unscreened_plasma_energy_of_free_electrons_eV": 2.52, "polarisation_of_plasmon_and_onset": "none, as they are those of the mean ε", "lowest_plasmon_eV": 13.03, "interband_onset_eV": null, "reflectance_percent": {"450 nm": 48, "550 nm": 54, "633 nm": 53, "650 nm": 52}, "permittivity_at_633_nm": {"ε1": 9.5, "ε2": 22}, "interband_ε2": {"0.5 eV": 59, "0.75 eV": 47, "1 eV": 27, "1.25 eV": 24, "1.5 eV": 20, "2 eV": 23, "3 eV": 10, "5 eV": 9.9}, "colour_CIELAB": {"L*": 78, "a*": -2, "b*": 5, "C*": 6}, "sunlight_absorbed_by_an_opaque_piece_percent": 47, "daylight_through_a_10_nm_film_percent": 22, "width_of_hyperbolic_range_eV": 0.0, "absorption_of_a_small_sphere_in_water_um2_per_um3": {"400 to 700 nm": 16, "700 to 1350 nm": 5.2}, "mean_interband_ε2_from_800_to_2500_nm": 34}, "structure": {"cell": {"a": 4.245, "c": 9.071}, "sites": [["La", "1a", 0, 0, 0], ["La", "1b", 0, 0, 0.5], ["Pd", "1c", 0.5, 0.5, 0], ["Pd", "4i", 0, 0.5, 0.236], ["P", "2h", 0.5, 0.5, 0.3687]], "relaxed_in": "r²SCAN", "starting_structure": "a calculated one from the Alexandria database"}, "ground_state": {"method": "r²SCAN", "program": "dft", "energy_above_hull_meV_per_atom": 97, "magnetic_order": "none"}, "notes_on_the_results": {"notes": ["The free electrons' plasma energy is 2.52 eV (2.5 across c and 2.6 along c). The mean ε₁ first rises through zero at 0.28 eV, but with an ε₂ of 51 that is too damped to count as a plasmon. The lowest zero that is sharp, or has little loss, is the plasmon at 13.03 eV.", "Up to 8 eV, the mean ε₂ of the transitions between bands has local peaks of 62 at 0.6 eV and 24 at 2.1 eV. It is already over 1 at 0.3 eV, the lowest energy that is looked at, so no onset is given. A clear window, in which it stays under 1 just above the plasmon, is looked for only where the plasmon lies under 5 eV.", "At 633 nm, by axis, ε is 16 + 24i across c and −2.5 + 18i along c. Depending on the polarisation, it reflects 52% across c and 55% along c, a contrast of 3 points.", "The absorption of a small sphere of it in water has no strong, clear peak between 0.5 and 5 eV, but rises to 45 μm² per μm³ by 5 eV. The sphere's plasmon needs ε₁ near −3.5 and a small ε₂.", "From 1.26 eV to 2.35 eV, ε₁ is negative for one polarisation and positive for another, and that is the widest of several such stretches. But to count as hyperbolic it has to be larger in size than ε₂ in both, and no such range is 0.05 eV wide. Within that stretch it comes nearest at 1.64 eV, where ε is 13 + 14i across c and −10 + 24i along c."]}, "run_times": {"this_property": ["r²SCAN single point with independent-particle optics (9 atoms, 384 k-points, 192-point k-mesh for the optics, 161 bands, k·p interpolation between the k-points): 1.9 min on 4 vCPUs (AMD EPYC)."]}}